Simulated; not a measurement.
{"formula": "PtI2", "space_group": "P2_1/c", "property": "refractive index and optical absorption", "method": {"name": "r²SCAN+rVV10 by independent particles, moved to HSE06's gap, without excitons, local fields, phonons or spin–orbit coupling", "program": "our DFT code", "known_error": "In our tests on 54 crystals with direct gaps over 1.2 eV, it missed the refractive index measured below the gap by 3% on average, while Abbe numbers were about a quarter too high, and absorption near the edge was often only half the measured."}, "notes": ["Local fields would lower the index and the absorption most for light polarised perpendicular to its layers. In our tests on four layered semiconductors, that index less the one within the layers was 0.2 to 0.6 too high, so a large birefringence may be half the real one, and a small one many times too small or of the wrong sign. If p, d or f levels of Pt and I form a band edge, spin–orbit coupling mixes them, which can brighten a weak or forbidden transition, though not one that parity forbids, and can shrink the spread between polarisations.", "The onsets share the error of HSE06's gap. In our tests on nine compounds of Pd, Pt or Ir without moments, none an oxide, fluoride or chloride, HSE06 missed the measured gap by 0.3 eV on average, either way.", "Coordinates of k are in the reciprocal axes of the conventional cell.", "The remaining notes are on the crystal's structure and ground state.", "In our tests on compounds of Rh, Ir, Pd, Pt or Au with oxygen or a halogen, the gap in r²SCAN+rVV10 was typically 30 to 50% narrower than HSE06's, which may itself be too wide.", "With spin–orbit coupling a gap in r²SCAN+rVV10 is usually too narrow, so it needn't be nearer the real one than the gap without."], "caution": "Some of these results are doubtful; see the notes after them.", "structure": {"cell": {"a": 6.662, "b": 8.663, "c": 6.909, "beta": 103.15}, "sites": [["Pt", "4e", 0.2382, 0.1272, 0.4974], ["I", "4e", 0.0156, 0.5834, 0.7717], ["I", "4e", 0.4616, 0.1687, 0.2349]], "relaxed_in": "r²SCAN+rVV10", "starting_structure": "a calculated one from the Materials Project"}, "values": {"refractive_index_at_long_wavelengths": 2.97, "electronic_permittivity": 8.82, "refractive_index_at_589_nm": 3.98, "refractive_index_at_589_nm_by_polarisation": {"at 29° from a": 3.26, "at 42° from c": 4.24, "along b": 4.34}, "birefringence_at_long_wavelengths": 0.232, "birefringence_at_589_nm": 1.08, "abbe_number": null, "onset_of_direct_absorption_at_1_per_μm_eV": 2.06, "onset_above_band_gap_eV": 0.06, "onset_of_direct_absorption_at_10_per_μm_eV": 2.24, "direct_absorption_at_589_nm_per_μm": 1.9, "efficiency_of_an_ideal_solar_cell_0.5_μm_thick_by_direct_absorption_percent": 20.9}, "ground_state": {"method": "r²SCAN+rVV10", "program": "our DFT code", "energy_above_hull_meV_per_atom": 16, "magnetic_order": "none"}, "notes_on_the_results": {"notes": ["Every transition is moved up by 0.70 eV, which makes the least direct gap 2.01 eV, as in HSE06. That is also its band gap, to within 0.02 eV.", "The transition across r²SCAN+rVV10's least direct gap, at a point near k = (0.06, 0.07, −0.46), is weak: its Kane energy 2|p|²/m is 0.03 eV, as a mean over polarisations. The first transition at that point whose mean Kane energy is 1 eV or more lies 0.34 eV higher.", "Some polarisation reaches 1 per μm at 2.04 eV, and at 2.21 eV all of them do, a spread of 0.17 eV. The first polarisation lies at 49° from c and the last at 28° from a, 82° apart.", "Up to 9 eV, the mean ε₂, smoothed, has peaks of 16 at 2.8 eV and 6.5 at 6.3 eV.", "Light of 589 nm lies above the direct gap, so the index there is the real part of a complex one, which we haven't tested and which can change fast with the wavelength. The mean index rises by 0.4066 from 656 to 486 nm, for an Abbe number of 7.4, which doesn't count, since the crystal absorbs at or near those wavelengths.", "Sunlight (AM1.5G) offers 14.7 mA/cm² above the band gap of 1.99 eV, of which a film 500 nm thick on a mirror, with no reflection at its front, absorbs 13.4. With only the radiative loss of a perfect absorber with that gap, a film's efficiency would be 20.9%.", "Spin–orbit coupling, which is left out, narrows the least direct gap by 0.10 eV, and may move the onsets by as much.", "The remaining notes are on the crystal's structure and ground state.", "Only estimates put some other structures of this formula higher, so one may still be lower. They rest partly on a stored DFT result in VASP's r²SCAN, shifted by a fit to the scale of our DFT code's r²SCAN+rVV10, and partly on a structure that a learned potential relaxed, and DFT didn't."]}, "run_times": {"this_property": ["Our DFT code, HSE06 single point with band energies (12 atoms, 40 k-points, bands at 9 k-points): 36 s on 32 vCPUs (AMD EPYC).", "Our DFT code, r²SCAN+rVV10 single point with independent-particle optics, 2 runs (12 atoms, 48 k-points): 43 s (1 k-point for the optics, 40 empty bands) and 13 min (88 empty bands) on 4 vCPUs (AMD EPYC).", "Together these used 75 vCPU-minutes."]}}